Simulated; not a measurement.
{"formula": "Cr2VS4", "space_group": "C2/m", "property": "surface energy and band edges", "of": {"face": "(1 0 0)", "termination": "Cr, with 2 S at 1.28 Å beneath it as cut"}, "method": {"name": "r²SCAN on a slab, with HSE06 for the band edges that are marked so", "program": "dft"}, "notes": ["The cut parts a slightly buckled plane of atoms, and a face that ends in the whole plane can have very different values.", "The cut breaks 29.1 Cr–S (2.38 to 2.48 Å) and 9.7 Cr–V (2.92 Å) bonds per nm², for the two new faces together.", "The slab is bare and stoichiometric. A learned potential (PET-OMat) chose its cut and starting positions, from which r²SCAN relaxed it, with its middle held.", "The remaining notes are on the crystal's structure and ground state.", "r²SCAN can choose the wrong magnetic order, or give one to a crystal that really has none."], "caution": "Some of these results are doubtful; see the notes after them.", "values": {"surface_energy_J_per_m2": null, "ionisation_energy_eV": null, "electron_affinity_eV": null}, "structure": {"cell": {"a": 12.825, "b": 3.415, "c": 6.045, "beta": 117.54}, "sites": [["Cr", "4i", 0.2569, 0, 0.2724], ["V", "2a", 0, 0, 0], ["S", "4i", 0.128, 0, 0.4556], ["S", "4i", 0.3661, 0, 0.0309]], "relaxed_in": "r²SCAN", "starting_structure": "a calculated one from the Alexandria database", "slab": {"atoms": 42, "thickness_A": 17.1, "surface_cell": {"a": 6.04, "b": 6.83, "gamma": 89.8}}}, "ground_state": {"method": "r²SCAN", "program": "dft", "energy_above_hull_meV_per_atom": 0, "magnetic_order": "antiferromagnetic"}, "notes_on_the_results": {"notes": ["The slab, or the cell that it's set against, may not have kept the crystal's state of spins and orbitals, since the slab has under a quarter of that cell's gap. So its figures are unreliable, and none is given as a value.", "The remaining notes are on the crystal's structure and ground state.", "Learned potentials relaxed some other structures of this formula and put them higher, and DFT didn't calculate them, so one may still be lower.", "In its magnetic order, a distortion strains the crystal by up to 0.3% and shifts atoms by up to 0.04 Å, which is averaged out in the structure that is given.", "Without a U, the gap in r²SCAN of a compound with moments on an open d shell can be several times too narrow."], "on_the_method": {"known_error": "None applies, since it gives no value."}}, "run_times": {"this_property": ["The learned potential PET-OMat, first guess at the structure, which DFT may not use (14 atoms): 10 s on 4 vCPUs (AMD EPYC).", "The learned potential PET-OMat, screening and relaxations of candidate slabs, 4 runs: from 46 s (at most 96 atoms, 1 face) to 3.2 min (at most 96 atoms, 15 faces) on 16 vCPUs (Intel Xeon), summing to 5.8 min.", "r²SCAN relaxation in a fixed cell, 7 runs (spin-polarised, cell with vacuum): from 28 s (28 atoms, 16 k-points, 5 steps) to 2.9 min (42 atoms, 36 k-points, 5 steps) on 16 vCPUs, summing to 7.8 min.", "r²SCAN single point, 13 runs (spin-polarised): from 7 s (14 atoms, 150 k-points) to 2.2 min (42 atoms, 72 k-points, cell with vacuum) on 16 vCPUs, summing to 8.3 min.", "r²SCAN single point with band energies, 3 runs (spin-polarised): from 16 s (14 atoms, 100 k-points, bands at 1 k-point) to 69 s (42 atoms, 25 k-points, bands at 20 k-points, cell with vacuum) on 16 vCPUs, summing to 2.3 min.", "r²SCAN single point with band energies (14 atoms, 36 k-points, bands at 1 k-point, spin-polarised): 10 s on 4 vCPUs (Intel Xeon).", "HSE06 single point with band energies (14 atoms, 36 k-points, bands at 7 k-points, spin-polarised): 20 s on 16 vCPUs (AMD EPYC).", "HSE06 single point, 3 runs (28 atoms, spin-polarised, cell with vacuum): from 62 s (9 k-points) to 13 min (12 k-points) on 16 vCPUs, summing to 17 min.", "Together these used 11 vCPU-hours.", "These runs were for 3 cuts of its faces together."]}}